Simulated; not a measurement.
{"formula": "Sc8CO3S3", "space_group": "R-3m", "property": "band gap", "method": {"name": "HSE06, without phonons or spin–orbit coupling", "program": "dft", "known_error": "In our tests HSE06 closed several narrow gaps, of up to 0.3 eV, and an optical one of 0.75 eV. A zero can also be false where the real crystal has a lower symmetry."}, "notes": ["The calculation keeps the crystal's symmetry, so it could miss a gap that needs orbitals or charges to order, or atoms to pair."], "structure": {"cell": {"a": 6.707, "c": 17.192}, "sites": [["Sc", "6c", 0, 0, 0.2665], ["Sc", "18h", 0.1656, 0.8344, 0.0702], ["C", "3a", 0, 0, 0], ["O", "9e", 0.5, 0, 0], ["S", "9d", 0.5, 0, 0.5]], "relaxed_in": "r²SCAN", "starting_structure": "a calculated one from the Alexandria database"}, "values": {"band_gap_eV": 0.0}, "ground_state": {"method": "r²SCAN", "program": "dft", "energy_above_hull_meV_per_atom": 91, "band_gap_eV": 0.0, "magnetic_order": "none"}, "run_times": {"this_property": ["HSE06 single point with band energies (15 atoms, 4×4×4 k-mesh, bands at 8 k-points): 35 s on 16 vCPUs (AMD EPYC)."]}}